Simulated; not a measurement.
{"formula": "Cr4GeSiC2", "space_group": "P-6m2", "property": "plasma frequency and Fermi velocity", "method": {"name": "r²SCAN", "program": "The DFT code and BoltzTraP2 26.3.1", "known_error": "In our tests on 28 metals, its plasma frequencies missed the measured ones by 13% in the median and were mostly too high, most of all in the magnets Fe and FeSn, at 1.7 and 2.6 times the measured."}, "notes": ["BoltzTraP2 interpolated the bands from 1104 irreducible k-points. The sums over the Fermi surface are at 300 K, without spin–orbit coupling. The plasma frequency is Drude's, unscreened. All electrons are taken to have one mean free path λ, which isn't calculated. Correlations that make electrons heavier are left out.", "These are the figures of the magnetic order that is given, and can change much with that order.", "The remaining notes are on the crystal's structure and ground state.", "r²SCAN puts the magnetic metals Cr, Fe and Co too low in energy beside many of their compounds, so one that has been made can seem unstable, most of all where that element is among its competing phases.", "r²SCAN can give a metal moments that are too large, or that the real one lacks, and can choose the wrong order."], "values": {"plasma_frequency_eV": 2.81, "rms_fermi_velocity_1e5_m_per_s": 2.32, "resistivity_times_mean_free_path_1e-16_ohm_m2": 16.9, "lowest_plasma_frequency_eV": 2.23, "highest_plasma_frequency_eV": 3.06, "resistivity_times_mean_free_path_along_best_axis_1e-16_ohm_m2": 14.9, "resistivity_times_mean_free_path_along_worst_axis_1e-16_ohm_m2": 22.7, "spin_polarisation_of_current_percent": -31}, "structure": {"cell": {"a": 2.96, "c": 11.92}, "sites": [["Cr", "2g", 0, 0, 0.3435], ["Cr", "2h", "1/3", "2/3", 0.1666], ["Ge", "1a", 0, 0, 0], ["Si", "1d", "1/3", "2/3", 0.5], ["C", "2i", "2/3", "1/3", 0.256]], "relaxed_in": "r²SCAN", "starting_structure": "a calculated one from the Open Quantum Materials Database"}, "ground_state": {"method": "r²SCAN", "program": "dft", "energy_above_hull_meV_per_atom": 45, "magnetic_order": "ferrimagnetic"}, "notes_on_the_results": {"notes": ["The plasma frequency is 3.06 eV in the ab plane and 2.23 along c, with a root mean square of 2.81.", "The resistivity times λ is 14.9 × 10⁻¹⁶ Ω m² in the ab plane and 22.7 along c, with a harmonic mean of 16.9.", "The mean plasma frequency is 1.66 eV for the majority spin and 2.27 eV for the minority spin, which add in squares. In these sums the two spins have 0.41 and 0.22 states per eV and atom, with root-mean-square velocities of 1.69 and 3.15 × 10⁵ m/s. With one relaxation time, the current's spin polarisation is 31%, in favour of the minority spin."]}, "run_times": {"this_property": ["r²SCAN single point with band energies, 8 runs (8 atoms, 1,445 k-points, spin-polarised): from 22 s to 46 s (both of those: bands at 320 k-points) on 16 vCPUs, summing to 4.6 min.", "BoltzTraP2, band interpolation and Boltzmann transport, 4 runs (8 atoms, 11 bands): from 8 s (90 irreducible k-points) to 23 s (1,104 irreducible k-points) on 4 vCPUs (AMD EPYC), summing to 51 s.", "Together these used 77 vCPU-minutes."]}}